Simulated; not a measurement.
{"material": "amorphous Ho₀.₇Al₀.₃O₁.₅ on GaN", "family": "amorphous insulators on GaN and silicon carbide", "design": {"channel": "GaN", "host": "Ho", "guest": "Al", "share": 0.3, "nitrogen": 0}, "what": "one periodic stack of amorphous Ho₀.₇Al₀.₃O₁.₅ and GaN(0001), with two interfaces", "formula": "Al13Ga120Ho31H18N120O75", "method": "Quenched from the melt with the learned potential PET-MAD, and partly relaxed in r²SCAN (our DFT code) with the channel's inner planes held. The barriers use this stack's line-up, HSE06 edges for the channel, and dielectric-dependent PBE0 edges for the vibrating glass. The channel is two mirrored halves, whose backs are capped with hydrogen and face each other across a gap.", "check_against_measurements": {"summary": "Barriers for holes were compared with 18 photoemission values from three groups, mostly of simple oxides on GaN. A change of insulator within one group's values was 0.63 eV off, against 1.03 eV for predicting no change, but among the metal oxides alone it was hardly better than predicting no change. Barriers for electrons failed the same check (1.6 eV off, no better than no change), and oxynitrides, the interface's own dipole and the other properties are unchecked.", "properties": {"barrier for holes": {"bar": "missed, with an error in a change of 0.63 eV, where 0.5 was allowed and predicting no change gives 1.03", "least_change_taken_as_resolved": "0.65 eV"}}, "failed": {"barrier for electrons": "an error in a change of 1.63 eV, against a bar of 0.50 and 1.60 for predicting no change"}}, "known_limit": "Against 12 measured cases on GaN and SiC, ten of this method's conduction edges were within about 0.8 eV, as often high as low. MgO's was about 3 eV too low, and that of an oxide of Al and Ti 1.5 eV too high. So a change in the barrier for electrons between insulators was no better than predicting none. Where our DFT code holds a lanthanide's 4f shell in the core, it uses pslibrary's PAW files with an added f projector. That projector was set by agreement with VASP, so a repeat in VASP isn't wholly independent.", "caveats": ["The learned potential treated Ho as Y. DFT has Ho with its 4f shell in the core, so the edges leave out any 4f levels.", "By our own rule, a cell is partly crystallised if its cations' strongest Bragg peak is over half a perfect crystal's. Glassy ones have 0.15 to 0.4 of it, and some lie between.", "The hybrid's gaps of these glasses can miss those of real films by about 2 eV either way. Silica's is 9.9 eV against a measured 8.9 (Afanas'ev and Stesmans, 2000), and MgO's barriers on GaN are 2.3 eV for holes and 0.1 for electrons, against a measured 1.2 and 2.8 (Supardan and colleagues, 2019)."], "quench_ps": 13.8, "partly_crystallised": false, "strongest_bragg_peak_of_the_cations": 0.218, "barriers_ev": {"electrons": 1.318, "holes": 1.593}, "r2scan_gap_at_one_k_point_ev": 2.376, "largest_force_left_ev_angstrom": 0.062, "structure_from_learned_potential": {"lattice_angstrom": [[9.567, 5.524, 0.0], [-9.567, 5.524, 0.0], [0.0, 0.0, 46.01]], "sites_fractional": [["Ga", 0.9949, 0.4967, 0.6106], ["Ga", 0.1642, 0.8285, 0.6071], ["Ga", 0.9998, 0.0035, 0.6092], ["Ga", 0.1764, 0.3354, 0.611], ["Ga", 0.3326, 0.6654, 0.6092], ["Ga", 0.3302, 0.1635, 0.6076], ["Ga", 0.5033, 0.5062, 0.6089], ["Ga", 0.6696, 0.8329, 0.6079], ["Ga", 0.4975, 0.9974, 0.6103], ["Ga", 0.6591, 0.3296, 0.6122], ["Ga", 0.833, 0.6702, 0.6097], ["Ga", 0.8352, 0.1628, 0.6127], ["N", 0.163, 0.6608, 0.5954], ["N", 0.3332, 0.9973, 0.5948], ["N", 0.1661, 0.1666, 0.5949], ["N", 0.335, 0.5016, 0.5951], ["N", 0.5005, 0.8338, 0.5961], ["N", 0.498, 0.3336, 0.5962], ["N", 0.669, 0.6678, 0.5943], ["N", 0.8334, 0.0021, 0.5952], ["N", 0.6684, 0.1662, 0.5984], ["N", 0.8274, 0.4969, 0.5969], ["N", 0.0002, 0.8358, 0.5955], ["N", 0.002, 0.3307, 0.5985], ["Ga", 0.166, 0.6652, 0.5531], ["Ga", 0.3338, 0.9998, 0.5528], ["Ga", 0.1663, 0.1668, 0.553], ["Ga", 0.3334, 0.4998, 0.5532], ["Ga", 0.5, 0.8335, 0.5534], ["Ga", 0.5005, 0.3339, 0.5536], ["Ga", 0.6671, 0.6666, 0.5527], ["Ga", 0.8336, 0.001, 0.5532], ["Ga", 0.6675, 0.167, 0.5545], ["Ga", 0.8322, 0.4994, 0.5541], ["Ga", 0.9996, 0.8338, 0.5532], ["Ga", 0.0003, 0.3325, 0.5547], ["N", 0.0, 0.5, 0.5395], ["N", 0.1667, 0.8333, 0.5395], ["N", 0.0, 0.0, 0.5395], ["N", 0.1667, 0.3333, 0.5395], ["N", 0.3333, 0.6667, 0.5395], ["N", 0.3333, 0.1667, 0.5395], ["N", 0.5, 0.5, 0.5395], ["N", 0.6667, 0.8333, 0.5395], ["N", 0.5, 0.0, 0.5395], ["N", 0.6667, 0.3333, 0.5395], ["N", 0.8333, 0.6667, 0.5395], ["N", 0.8333, 0.1667, 0.5395], ["Ga", 0.0, 0.5, 0.4969], ["Ga", 0.1667, 0.8333, 0.4969], ["Ga", 0.0, 0.0, 0.4969], ["Ga", 0.1667, 0.3333, 0.4969], ["Ga", 0.3333, 0.6667, 0.4969], ["Ga", 0.3333, 0.1667, 0.4969], ["Ga", 0.5, 0.5, 0.4969], ["Ga", 0.6667, 0.8333, 0.4969], ["Ga", 0.5, 0.0, 0.4969], ["Ga", 0.6667, 0.3333, 0.4969], ["Ga", 0.8333, 0.6667, 0.4969], ["Ga", 0.8333, 0.1667, 0.4969], ["N", 0.1667, 0.6667, 0.483], ["N", 0.3333, 1.0, 0.483], ["N", 0.1667, 0.1667, 0.483], ["N", 0.3333, 0.5, 0.483], ["N", 0.5, 0.8333, 0.483], ["N", 0.5, 0.3333, 0.483], ["N", 0.6667, 0.6667, 0.483], ["N", 0.8333, 1.0, 0.483], ["N", 0.6667, 0.1667, 0.483], ["N", 0.8333, 0.5, 0.483], ["N", 0.0, 0.8333, 0.483], ["N", 1.0, 0.3333, 0.483], ["Ga", 0.1667, 0.6667, 0.4405], ["Ga", 0.3333, 1.0, 0.4405], ["Ga", 0.1667, 0.1667, 0.4405], ["Ga", 0.3333, 0.5, 0.4405], ["Ga", 0.5, 0.8333, 0.4405], ["Ga", 0.5, 0.3333, 0.4405], ["Ga", 0.6667, 0.6667, 0.4405], ["Ga", 0.8333, 1.0, 0.4405], ["Ga", 0.6667, 0.1667, 0.4405], ["Ga", 0.8333, 0.5, 0.4405], ["Ga", 0.0, 0.8333, 0.4405], ["Ga", 1.0, 0.3333, 0.4405], ["N", 0.0, 0.5, 0.4266], ["N", 0.1667, 0.8333, 0.4266], ["N", 0.0, 0.0, 0.4266], ["N", 0.1667, 0.3333, 0.4266], ["N", 0.3333, 0.6667, 0.4266], ["N", 0.3333, 0.1667, 0.4266], ["N", 0.5, 0.5, 0.4266], ["N", 0.6667, 0.8333, 0.4266], ["N", 0.5, 0.0, 0.4266], ["N", 0.6667, 0.3333, 0.4266], ["N", 0.8333, 0.6667, 0.4266], ["N", 0.8333, 0.1667, 0.4266], ["Ga", 0.0, 0.5, 0.384], ["Ga", 0.1667, 0.8333, 0.384], ["Ga", 0.0, 0.0, 0.384], ["Ga", 0.1667, 0.3333, 0.384], ["Ga", 0.3333, 0.6667, 0.384], ["Ga", 0.3333, 0.1667, 0.384], ["Ga", 0.5, 0.5, 0.384], ["Ga", 0.6667, 0.8333, 0.384], ["Ga", 0.5, 0.0, 0.384], ["Ga", 0.6667, 0.3333, 0.384], ["Ga", 0.8333, 0.6667, 0.384], ["Ga", 0.8333, 0.1667, 0.384], ["N", 0.1667, 0.6667, 0.3701], ["N", 0.3333, 1.0, 0.3701], ["N", 0.1667, 0.1667, 0.3701], ["N", 0.3333, 0.5, 0.3701], ["N", 0.5, 0.8333, 0.3701], ["N", 0.5, 0.3333, 0.3701], ["N", 0.6667, 0.6667, 0.3701], ["N", 0.8333, 1.0, 0.3701], ["N", 0.6667, 0.1667, 0.3701], ["N", 0.8333, 0.5, 0.3701], ["N", 0.0, 0.8333, 0.3701], ["N", 1.0, 0.3333, 0.3701], ["H", 0.3333, 1.0, 0.3479], ["H", 0.1667, 0.1667, 0.3479], ["H", 0.3333, 0.5, 0.3479], ["H", 0.5, 0.8333, 0.3479], ["H", 0.6667, 0.6667, 0.3479], ["H", 0.6667, 0.1667, 0.3479], ["H", 0.8333, 0.5, 0.3479], ["H", 0.0, 0.8333, 0.3479], ["H", 1.0, 0.3333, 0.3479], ["Ga", 0.0052, 0.5084, 0.9972], ["Ga", 0.1701, 0.8416, 0.9983], ["Ga", 0.996, 0.0009, 0.001], ["Ga", 0.1734, 0.3344, 0.9995], ["Ga", 0.3363, 0.6736, 0.9983], ["Ga", 0.3379, 0.1711, 0.9999], ["Ga", 0.5028, 0.5097, 0.0035], ["Ga", 0.6648, 0.8377, 0.0019], ["Ga", 0.51, 0.0086, 0.0008], ["Ga", 0.6701, 0.3398, 0.0009], ["Ga", 0.8358, 0.6712, 0.0007], ["Ga", 0.8443, 0.1775, 0.9979], ["N", 0.1694, 0.6739, 0.0124], ["N", 0.3386, 0.0053, 0.0131], ["N", 0.168, 0.1654, 0.0137], ["N", 0.3326, 0.5058, 0.0141], ["N", 0.4995, 0.8376, 0.0147], ["N", 0.5021, 0.338, 0.0146], ["N", 0.6719, 0.6734, 0.0155], ["N", 0.8335, 0.0075, 0.014], ["N", 0.6765, 0.1763, 0.0138], ["N", 0.8384, 0.5053, 0.0131], ["N", 0.0038, 0.838, 0.0141], ["N", 0.0089, 0.3433, 0.0128], ["Ga", 0.167, 0.6674, 0.0553], ["Ga", 0.3336, 0.0002, 0.0559], ["Ga", 0.167, 0.1666, 0.0563], ["Ga", 0.3322, 0.5009, 0.0564], ["Ga", 0.4993, 0.8332, 0.0566], ["Ga", 0.5001, 0.3332, 0.0568], ["Ga", 0.668, 0.6677, 0.0573], ["Ga", 0.8334, 0.0016, 0.0564], ["Ga", 0.6687, 0.1679, 0.0562], ["Ga", 0.8348, 0.5007, 0.056], ["Ga", 0.0012, 0.834, 0.0563], ["Ga", 0.0011, 0.335, 0.0555], ["N", 0.0, 0.5, 0.0704], ["N", 0.1667, 0.8333, 0.0704], ["N", 0.0, 0.0, 0.0704], ["N", 0.1667, 0.3333, 0.0704], ["N", 0.3333, 0.6667, 0.0704], ["N", 0.3333, 0.1667, 0.0704], ["N", 0.5, 0.5, 0.0704], ["N", 0.6667, 0.8333, 0.0704], ["N", 0.5, 0.0, 0.0704], ["N", 0.6667, 0.3333, 0.0704], ["N", 0.8333, 0.6667, 0.0704], ["N", 0.8333, 0.1667, 0.0704], ["Ga", 0.0, 0.5, 0.1129], ["Ga", 0.1667, 0.8333, 0.1129], ["Ga", 0.0, 0.0, 0.1129], ["Ga", 0.1667, 0.3333, 0.1129], ["Ga", 0.3333, 0.6667, 0.1129], ["Ga", 0.3333, 0.1667, 0.1129], ["Ga", 0.5, 0.5, 0.1129], ["Ga", 0.6667, 0.8333, 0.1129], ["Ga", 0.5, 0.0, 0.1129], ["Ga", 0.6667, 0.3333, 0.1129], ["Ga", 0.8333, 0.6667, 0.1129], ["Ga", 0.8333, 0.1667, 0.1129], ["N", 0.1667, 0.6667, 0.1268], ["N", 0.3333, 1.0, 0.1268], ["N", 0.1667, 0.1667, 0.1268], ["N", 0.3333, 0.5, 0.1268], ["N", 0.5, 0.8333, 0.1268], ["N", 0.5, 0.3333, 0.1268], ["N", 0.6667, 0.6667, 0.1268], ["N", 0.8333, 1.0, 0.1268], ["N", 0.6667, 0.1667, 0.1268], ["N", 0.8333, 0.5, 0.1268], ["N", 0.0, 0.8333, 0.1268], ["N", 1.0, 0.3333, 0.1268], ["Ga", 0.1667, 0.6667, 0.1693], ["Ga", 0.3333, 1.0, 0.1693], ["Ga", 0.1667, 0.1667, 0.1693], ["Ga", 0.3333, 0.5, 0.1693], ["Ga", 0.5, 0.8333, 0.1693], ["Ga", 0.5, 0.3333, 0.1693], ["Ga", 0.6667, 0.6667, 0.1693], ["Ga", 0.8333, 1.0, 0.1693], ["Ga", 0.6667, 0.1667, 0.1693], ["Ga", 0.8333, 0.5, 0.1693], ["Ga", 0.0, 0.8333, 0.1693], ["Ga", 1.0, 0.3333, 0.1693], ["N", 0.0, 0.5, 0.1833], ["N", 0.1667, 0.8333, 0.1833], ["N", 0.0, 0.0, 0.1833], ["N", 0.1667, 0.3333, 0.1833], ["N", 0.3333, 0.6667, 0.1833], ["N", 0.3333, 0.1667, 0.1833], ["N", 0.5, 0.5, 0.1833], ["N", 0.6667, 0.8333, 0.1833], ["N", 0.5, 0.0, 0.1833], ["N", 0.6667, 0.3333, 0.1833], ["N", 0.8333, 0.6667, 0.1833], ["N", 0.8333, 0.1667, 0.1833], ["Ga", 0.0, 0.5, 0.2258], ["Ga", 0.1667, 0.8333, 0.2258], ["Ga", 0.0, 0.0, 0.2258], ["Ga", 0.1667, 0.3333, 0.2258], ["Ga", 0.3333, 0.6667, 0.2258], ["Ga", 0.3333, 0.1667, 0.2258], ["Ga", 0.5, 0.5, 0.2258], ["Ga", 0.6667, 0.8333, 0.2258], ["Ga", 0.5, 0.0, 0.2258], ["Ga", 0.6667, 0.3333, 0.2258], ["Ga", 0.8333, 0.6667, 0.2258], ["Ga", 0.8333, 0.1667, 0.2258], ["N", 0.1667, 0.6667, 0.2397], ["N", 0.3333, 1.0, 0.2397], ["N", 0.1667, 0.1667, 0.2397], ["N", 0.3333, 0.5, 0.2397], ["N", 0.5, 0.8333, 0.2397], ["N", 0.5, 0.3333, 0.2397], ["N", 0.6667, 0.6667, 0.2397], ["N", 0.8333, 1.0, 0.2397], ["N", 0.6667, 0.1667, 0.2397], ["N", 0.8333, 0.5, 0.2397], ["N", 0.0, 0.8333, 0.2397], ["N", 1.0, 0.3333, 0.2397], ["H", 0.3333, 1.0, 0.2619], ["H", 0.1667, 0.1667, 0.2619], ["H", 0.3333, 0.5, 0.2619], ["H", 0.5, 0.8333, 0.2619], ["H", 0.6667, 0.6667, 0.2619], ["H", 0.6667, 0.1667, 0.2619], ["H", 0.8333, 0.5, 0.2619], ["H", 0.0, 0.8333, 0.2619], ["H", 1.0, 0.3333, 0.2619], ["O", 0.8281, 0.133, 0.6549], ["O", 0.4747, 0.0014, 0.6511], ["Ho", 0.8978, 0.0092, 0.8281], ["Ho", 0.2567, 0.2773, 0.7907], ["O", 0.15, 0.5065, 0.809], ["Ho", 0.8697, 0.6566, 0.8196], ["O", 0.8454, 0.6945, 0.9605], ["O", 0.518, 0.4157, 0.9142], ["Al", 0.5039, 0.3605, 0.9504], ["O", 0.7837, 0.3371, 0.7053], ["O", 0.6503, 0.5576, 0.8051], ["O", 0.9991, 0.2507, 0.8445], ["Al", 0.4435, 0.1405, 0.8804], ["O", 0.8707, 0.2155, 0.9581], ["Al", 0.9458, 0.3535, 0.7163], ["O", 0.906, 0.821, 0.7835], ["Al", 0.9473, 0.1959, 0.881], ["O", 0.3487, 0.7137, 0.847], ["Ho", 0.3666, 0.8792, 0.9343], ["O", 0.1223, 0.0642, 0.8208], ["Ho", 0.2865, 0.0694, 0.7375], ["O", 0.413, 0.5254, 0.7755], ["O", 0.8738, 0.2943, 0.8965], ["O", 0.8498, 0.6887, 0.6495], ["O", 0.1765, 0.8328, 0.6475], ["O", 0.5376, 0.0263, 0.9613], ["O", 0.2926, 0.4062, 0.8388], ["Ho", 0.2247, 0.7306, 0.8021], ["O", 0.5188, 0.5281, 0.6486], ["O", 0.0905, 0.5112, 0.8693], ["O", 0.4997, 0.5056, 0.9639], ["O", 0.2363, 0.9702, 0.6952], ["Ho", 0.1664, 0.6344, 0.6778], ["O", 0.9766, 0.5872, 0.7906], ["Ho", 0.9656, 0.3637, 0.7849], ["Al", 0.9029, 0.4432, 0.874], ["Ho", 0.0811, 0.3909, 0.9339], ["O", 0.9036, 0.1803, 0.7195], ["O", 0.0185, 0.9032, 0.9053], ["O", 0.1226, 0.0702, 0.7641], ["Al", 0.7927, 0.9628, 0.6711], ["O", 0.9637, 0.9817, 0.9604], ["Ho", 0.64, 0.005, 0.7936], ["O", 0.1033, 0.4201, 0.6962], ["O", 0.4471, 0.79, 0.901], ["O", 0.3426, 0.6887, 0.7114], ["Ho", 0.6242, 0.6323, 0.7581], ["Ho", 0.5037, 0.6179, 0.8267], ["O", 0.3549, 0.1953, 0.9588], ["Al", 0.6424, 0.4757, 0.8854], ["Ho", 0.8128, 0.5079, 0.674], ["Ho", 0.9713, 0.6601, 0.7478], ["O", 0.7419, 0.5399, 0.7395], ["O", 0.1703, 0.8624, 0.764], ["Al", 0.8602, 0.8678, 0.8874], ["Al", 0.8119, 0.827, 0.9486], ["O", 0.6398, 0.1125, 0.8335], ["O", 0.2892, 0.1392, 0.8921], ["Ho", 0.6954, 0.2008, 0.9357], ["Ho", 0.4936, 0.8795, 0.7325], ["O", 0.095, 0.2325, 0.9021], ["Al", 0.0926, 0.9312, 0.7908], ["Ho", 0.1511, 0.9348, 0.8626], ["O", 0.1116, 0.8238, 0.8214], ["Ho", 0.0637, 0.2051, 0.6818], ["Ho", 0.1499, 0.1058, 0.9341], ["Ho", 0.2808, 0.4677, 0.7322], ["O", 0.5627, 0.5601, 0.8674], ["O", 0.3262, 0.1435, 0.6478], ["O", 0.6372, 0.9297, 0.6932], ["Ho", 0.3357, 0.3643, 0.883], ["O", 0.4314, 0.2463, 0.7683], ["O", 0.0004, 0.4744, 0.744], ["O", 0.2199, 0.3291, 0.6495], ["O", 0.6434, 0.8583, 0.827], ["Ho", 0.5077, 0.6908, 0.6758], ["O", 0.9038, 0.952, 0.7], ["Al", 0.2698, 0.6598, 0.8834], ["O", 0.8293, 0.4404, 0.8399], ["O", 0.1752, 0.8579, 0.9575], ["O", 0.2497, 0.253, 0.7088], ["O", 0.987, 0.0149, 0.6492], ["O", 0.5147, 0.0967, 0.7218], ["O", 0.0, 0.6729, 0.6993], ["O", 0.1733, 0.3051, 0.9599], ["O", 0.1289, 0.323, 0.7647], ["O", 0.4261, 0.8672, 0.7784], ["O", 0.4904, 0.5382, 0.711], ["O", 0.7367, 0.769, 0.9133], ["Ho", 0.0134, 0.8571, 0.6756], ["O", 0.9797, 0.5007, 0.6505], ["Ho", 0.002, 0.6934, 0.9302], ["Ho", 0.6526, 0.1378, 0.6804], ["O", 0.6859, 0.8284, 0.6474], ["O", 0.8408, 0.0147, 0.8771], ["O", 0.3343, 0.6652, 0.649], ["O", 0.3529, 0.6931, 0.9582], ["O", 0.0142, 0.5282, 0.956], ["Ho", 0.5011, 0.6574, 0.9304], ["Al", 0.1412, 0.4278, 0.8415], ["Al", 0.317, 0.9912, 0.6614], ["O", 0.6609, 0.818, 0.9624], ["O", 0.6395, 0.3185, 0.6533], ["O", 0.6677, 0.8609, 0.7542], ["O", 0.5282, 0.0792, 0.903], ["O", 0.8212, 0.5243, 0.8944], ["O", 0.1859, 0.7536, 0.8989], ["Ho", 0.5302, 0.928, 0.8621], ["O", 0.2884, 0.5202, 0.9034], ["O", 0.5508, 0.3095, 0.8659], ["Ho", 0.403, 0.3405, 0.6724], ["O", 0.3724, 0.0046, 0.8546], ["Ho", 0.632, 0.2928, 0.8217], ["Ho", 0.905, 0.022, 0.7481], ["Ho", 0.6352, 0.309, 0.7451], ["O", 0.7181, 0.254, 0.7807], ["O", 0.8685, 0.1041, 0.7891], ["O", 0.8968, 0.8244, 0.8529], ["O", 0.6496, 0.3433, 0.96]]}, "structure_after_r2scan": {"lattice_angstrom": [[9.567, 5.524, 0.0], [-9.567, 5.524, 0.0], [0.0, 0.0, 46.01]], "sites_fractional": [["Ga", 0.9964, 0.4959, 0.61], ["Ga", 0.1652, 0.8285, 0.6086], ["Ga", 0.9993, 0.0001, 0.61], ["Ga", 0.1752, 0.3335, 0.6103], ["Ga", 0.3327, 0.6634, 0.6095], ["Ga", 0.3308, 0.1613, 0.6096], ["Ga", 0.503, 0.5008, 0.6099], ["Ga", 0.6684, 0.8289, 0.6085], ["Ga", 0.4973, 0.9956, 0.6115], ["Ga", 0.6616, 0.3253, 0.6115], ["Ga", 0.8346, 0.6703, 0.6104], ["Ga", 0.8322, 0.1579, 0.6121], ["N", 0.1646, 0.6619, 0.5958], ["N", 0.3336, 0.9964, 0.5958], ["N", 0.1669, 0.1638, 0.5957], ["N", 0.3362, 0.4999, 0.5953], ["N", 0.5005, 0.8323, 0.5966], ["N", 0.4981, 0.3294, 0.5968], ["N", 0.6682, 0.6637, 0.5949], ["N", 0.833, 0.9977, 0.5954], ["N", 0.6671, 0.1612, 0.5976], ["N", 0.8283, 0.4965, 0.597], ["N", 0.0016, 0.8343, 0.5958], ["N", 0.0002, 0.3277, 0.5983], ["Ga", 0.1664, 0.6659, 0.5534], ["Ga", 0.3338, 0.9998, 0.5534], ["Ga", 0.1667, 0.1662, 0.5535], ["Ga", 0.3339, 0.5, 0.5533], ["Ga", 0.5001, 0.8337, 0.5538], ["Ga", 0.5, 0.3331, 0.554], ["Ga", 0.667, 0.666, 0.5531], ["Ga", 0.8335, 0.0003, 0.5533], ["Ga", 0.6669, 0.1658, 0.5543], ["Ga", 0.8321, 0.4997, 0.5542], ["Ga", 0.9999, 0.8337, 0.5535], ["Ga", 0.9999, 0.3321, 0.5545], ["N", 0.0, 0.5, 0.5395], ["N", 0.1667, 0.8333, 0.5395], ["N", 0.0, 0.0, 0.5395], ["N", 0.1667, 0.3333, 0.5395], ["N", 0.3333, 0.6667, 0.5395], ["N", 0.3333, 0.1667, 0.5395], ["N", 0.5, 0.5, 0.5395], ["N", 0.6667, 0.8333, 0.5395], ["N", 0.5, 0.0, 0.5395], ["N", 0.6667, 0.3333, 0.5395], ["N", 0.8333, 0.6667, 0.5395], ["N", 0.8333, 0.1667, 0.5395], ["Ga", 0.0, 0.5, 0.4969], ["Ga", 0.1667, 0.8333, 0.4969], ["Ga", 0.0, 0.0, 0.4969], ["Ga", 0.1667, 0.3333, 0.4969], ["Ga", 0.3333, 0.6667, 0.4969], ["Ga", 0.3333, 0.1667, 0.4969], ["Ga", 0.5, 0.5, 0.4969], ["Ga", 0.6667, 0.8333, 0.4969], ["Ga", 0.5, 0.0, 0.4969], ["Ga", 0.6667, 0.3333, 0.4969], ["Ga", 0.8333, 0.6667, 0.4969], ["Ga", 0.8333, 0.1667, 0.4969], ["N", 0.1667, 0.6667, 0.483], ["N", 0.3333, 1.0, 0.483], ["N", 0.1667, 0.1667, 0.483], ["N", 0.3333, 0.5, 0.483], ["N", 0.5, 0.8333, 0.483], ["N", 0.5, 0.3333, 0.483], ["N", 0.6667, 0.6667, 0.483], ["N", 0.8333, 1.0, 0.483], ["N", 0.6667, 0.1667, 0.483], ["N", 0.8333, 0.5, 0.483], ["N", 0.0, 0.8333, 0.483], ["N", 1.0, 0.3333, 0.483], ["Ga", 0.1667, 0.6667, 0.4405], ["Ga", 0.3333, 1.0, 0.4405], ["Ga", 0.1667, 0.1667, 0.4405], ["Ga", 0.3333, 0.5, 0.4405], ["Ga", 0.5, 0.8333, 0.4405], ["Ga", 0.5, 0.3333, 0.4405], ["Ga", 0.6667, 0.6667, 0.4405], ["Ga", 0.8333, 1.0, 0.4405], ["Ga", 0.6667, 0.1667, 0.4405], ["Ga", 0.8333, 0.5, 0.4405], ["Ga", 0.0, 0.8333, 0.4405], ["Ga", 1.0, 0.3333, 0.4405], ["N", 0.0, 0.5, 0.4266], ["N", 0.1667, 0.8333, 0.4266], ["N", 0.0, 0.0, 0.4266], ["N", 0.1667, 0.3333, 0.4266], ["N", 0.3333, 0.6667, 0.4266], ["N", 0.3333, 0.1667, 0.4266], ["N", 0.5, 0.5, 0.4266], ["N", 0.6667, 0.8333, 0.4266], ["N", 0.5, 0.0, 0.4266], ["N", 0.6667, 0.3333, 0.4266], ["N", 0.8333, 0.6667, 0.4266], ["N", 0.8333, 0.1667, 0.4266], ["Ga", 0.0, 0.5, 0.384], ["Ga", 0.1667, 0.8333, 0.384], ["Ga", 0.0, 0.0, 0.384], ["Ga", 0.1667, 0.3333, 0.384], ["Ga", 0.3333, 0.6667, 0.384], ["Ga", 0.3333, 0.1667, 0.384], ["Ga", 0.5, 0.5, 0.384], ["Ga", 0.6667, 0.8333, 0.384], ["Ga", 0.5, 0.0, 0.384], ["Ga", 0.6667, 0.3333, 0.384], ["Ga", 0.8333, 0.6667, 0.384], ["Ga", 0.8333, 0.1667, 0.384], ["N", 0.1667, 0.6667, 0.3701], ["N", 0.3333, 1.0, 0.3701], ["N", 0.1667, 0.1667, 0.3701], ["N", 0.3333, 0.5, 0.3701], ["N", 0.5, 0.8333, 0.3701], ["N", 0.5, 0.3333, 0.3701], ["N", 0.6667, 0.6667, 0.3701], ["N", 0.8333, 1.0, 0.3701], ["N", 0.6667, 0.1667, 0.3701], ["N", 0.8333, 0.5, 0.3701], ["N", 0.0, 0.8333, 0.3701], ["N", 1.0, 0.3333, 0.3701], ["H", 0.3333, 1.0, 0.3479], ["H", 0.1667, 0.1667, 0.3479], ["H", 0.3333, 0.5, 0.3479], ["H", 0.5, 0.8333, 0.3479], ["H", 0.6667, 0.6667, 0.3479], ["H", 0.6667, 0.1667, 0.3479], ["H", 0.8333, 0.5, 0.3479], ["H", 0.0, 0.8333, 0.3479], ["H", 1.0, 0.3333, 0.3479], ["Ga", 0.0025, 0.5052, 0.9969], ["Ga", 0.1662, 0.8379, 0.998], ["Ga", 0.9925, 0.9981, 0.0007], ["Ga", 0.1688, 0.3311, 0.9986], ["Ga", 0.3341, 0.6726, 0.9983], ["Ga", 0.3328, 0.1671, 0.9999], ["Ga", 0.4998, 0.5067, 0.002], ["Ga", 0.6619, 0.8352, 0.002], ["Ga", 0.5059, 0.0054, 0.0002], ["Ga", 0.6663, 0.3365, 0.0006], ["Ga", 0.8328, 0.6685, 0.0005], ["Ga", 0.8392, 0.1744, 0.9975], ["N", 0.1663, 0.671, 0.0124], ["N", 0.335, 0.0021, 0.013], ["N", 0.1642, 0.1634, 0.0135], ["N", 0.33, 0.503, 0.0133], ["N", 0.4974, 0.8361, 0.0148], ["N", 0.4985, 0.3356, 0.0142], ["N", 0.6682, 0.6696, 0.0152], ["N", 0.8306, 0.0054, 0.0139], ["N", 0.6724, 0.173, 0.0136], ["N", 0.8354, 0.5023, 0.0128], ["N", 0.0006, 0.8354, 0.014], ["N", 0.0051, 0.3399, 0.0124], ["Ga", 0.1665, 0.6671, 0.0553], ["Ga", 0.3332, 0.9998, 0.0558], ["Ga", 0.1664, 0.1664, 0.0562], ["Ga", 0.332, 0.5005, 0.056], ["Ga", 0.499, 0.8333, 0.0567], ["Ga", 0.4997, 0.3333, 0.0565], ["Ga", 0.6673, 0.667, 0.057], ["Ga", 0.833, 0.0015, 0.0563], ["Ga", 0.6681, 0.1674, 0.056], ["Ga", 0.8344, 0.5004, 0.0558], ["Ga", 0.0007, 0.8337, 0.0563], ["Ga", 0.0007, 0.3346, 0.0553], ["N", 0.0, 0.5, 0.0704], ["N", 0.1667, 0.8333, 0.0704], ["N", 0.0, 0.0, 0.0704], ["N", 0.1667, 0.3333, 0.0704], ["N", 0.3333, 0.6667, 0.0704], ["N", 0.3333, 0.1667, 0.0704], ["N", 0.5, 0.5, 0.0704], ["N", 0.6667, 0.8333, 0.0704], ["N", 0.5, 0.0, 0.0704], ["N", 0.6667, 0.3333, 0.0704], ["N", 0.8333, 0.6667, 0.0704], ["N", 0.8333, 0.1667, 0.0704], ["Ga", 0.0, 0.5, 0.1129], ["Ga", 0.1667, 0.8333, 0.1129], ["Ga", 0.0, 0.0, 0.1129], ["Ga", 0.1667, 0.3333, 0.1129], ["Ga", 0.3333, 0.6667, 0.1129], ["Ga", 0.3333, 0.1667, 0.1129], ["Ga", 0.5, 0.5, 0.1129], ["Ga", 0.6667, 0.8333, 0.1129], ["Ga", 0.5, 0.0, 0.1129], ["Ga", 0.6667, 0.3333, 0.1129], ["Ga", 0.8333, 0.6667, 0.1129], ["Ga", 0.8333, 0.1667, 0.1129], ["N", 0.1667, 0.6667, 0.1268], ["N", 0.3333, 1.0, 0.1268], ["N", 0.1667, 0.1667, 0.1268], ["N", 0.3333, 0.5, 0.1268], ["N", 0.5, 0.8333, 0.1268], ["N", 0.5, 0.3333, 0.1268], ["N", 0.6667, 0.6667, 0.1268], ["N", 0.8333, 1.0, 0.1268], ["N", 0.6667, 0.1667, 0.1268], ["N", 0.8333, 0.5, 0.1268], ["N", 0.0, 0.8333, 0.1268], ["N", 1.0, 0.3333, 0.1268], ["Ga", 0.1667, 0.6667, 0.1693], ["Ga", 0.3333, 1.0, 0.1693], ["Ga", 0.1667, 0.1667, 0.1693], ["Ga", 0.3333, 0.5, 0.1693], ["Ga", 0.5, 0.8333, 0.1693], ["Ga", 0.5, 0.3333, 0.1693], ["Ga", 0.6667, 0.6667, 0.1693], ["Ga", 0.8333, 1.0, 0.1693], ["Ga", 0.6667, 0.1667, 0.1693], ["Ga", 0.8333, 0.5, 0.1693], ["Ga", 0.0, 0.8333, 0.1693], ["Ga", 1.0, 0.3333, 0.1693], ["N", 0.0, 0.5, 0.1833], ["N", 0.1667, 0.8333, 0.1833], ["N", 0.0, 0.0, 0.1833], ["N", 0.1667, 0.3333, 0.1833], ["N", 0.3333, 0.6667, 0.1833], ["N", 0.3333, 0.1667, 0.1833], ["N", 0.5, 0.5, 0.1833], ["N", 0.6667, 0.8333, 0.1833], ["N", 0.5, 0.0, 0.1833], ["N", 0.6667, 0.3333, 0.1833], ["N", 0.8333, 0.6667, 0.1833], ["N", 0.8333, 0.1667, 0.1833], ["Ga", 0.0, 0.5, 0.2258], ["Ga", 0.1667, 0.8333, 0.2258], ["Ga", 0.0, 0.0, 0.2258], ["Ga", 0.1667, 0.3333, 0.2258], ["Ga", 0.3333, 0.6667, 0.2258], ["Ga", 0.3333, 0.1667, 0.2258], ["Ga", 0.5, 0.5, 0.2258], ["Ga", 0.6667, 0.8333, 0.2258], ["Ga", 0.5, 0.0, 0.2258], ["Ga", 0.6667, 0.3333, 0.2258], ["Ga", 0.8333, 0.6667, 0.2258], ["Ga", 0.8333, 0.1667, 0.2258], ["N", 0.1667, 0.6667, 0.2397], ["N", 0.3333, 1.0, 0.2397], ["N", 0.1667, 0.1667, 0.2397], ["N", 0.3333, 0.5, 0.2397], ["N", 0.5, 0.8333, 0.2397], ["N", 0.5, 0.3333, 0.2397], ["N", 0.6667, 0.6667, 0.2397], ["N", 0.8333, 1.0, 0.2397], ["N", 0.6667, 0.1667, 0.2397], ["N", 0.8333, 0.5, 0.2397], ["N", 0.0, 0.8333, 0.2397], ["N", 1.0, 0.3333, 0.2397], ["H", 0.3333, 1.0, 0.2619], ["H", 0.1667, 0.1667, 0.2619], ["H", 0.3333, 0.5, 0.2619], ["H", 0.5, 0.8333, 0.2619], ["H", 0.6667, 0.6667, 0.2619], ["H", 0.6667, 0.1667, 0.2619], ["H", 0.8333, 0.5, 0.2619], ["H", 0.0, 0.8333, 0.2619], ["H", 1.0, 0.3333, 0.2619], ["O", 0.8213, 0.1215, 0.6542], ["O", 0.4766, 0.0006, 0.6527], ["Ho", 0.8721, 0.9721, 0.825], ["Ho", 0.2551, 0.2604, 0.7913], ["O", 0.142, 0.492, 0.8072], ["Ho", 0.8485, 0.6377, 0.8205], ["O", 0.8397, 0.6885, 0.9602], ["O", 0.5026, 0.3815, 0.9128], ["Al", 0.4934, 0.348, 0.9497], ["O", 0.7781, 0.3441, 0.7064], ["O", 0.6318, 0.5612, 0.8057], ["O", 0.9839, 0.2445, 0.8415], ["Al", 0.4259, 0.1295, 0.88], ["O", 0.8572, 0.2086, 0.9575], ["Al", 0.9355, 0.352, 0.7168], ["O", 0.8927, 0.828, 0.7908], ["Al", 0.936, 0.1828, 0.8778], ["O", 0.3315, 0.6976, 0.847], ["Ho", 0.3561, 0.8718, 0.9336], ["O", 0.1083, 0.0476, 0.8231], ["Ho", 0.3046, 0.0117, 0.7474], ["O", 0.3806, 0.4776, 0.773], ["O", 0.8588, 0.2761, 0.8948], ["O", 0.8576, 0.6927, 0.6503], ["O", 0.1776, 0.8368, 0.6495], ["O", 0.5275, 0.0201, 0.9606], ["O", 0.2819, 0.3949, 0.8396], ["Ho", 0.1937, 0.708, 0.8014], ["O", 0.5117, 0.5119, 0.6499], ["O", 0.0748, 0.4979, 0.8683], ["O", 0.4927, 0.4973, 0.962], ["O", 0.2448, 0.9601, 0.7], ["Ho", 0.1651, 0.6353, 0.6782], ["O", 0.9585, 0.5683, 0.7922], ["Ho", 0.9479, 0.3366, 0.7873], ["Al", 0.8844, 0.4241, 0.8723], ["Ho", 0.0582, 0.3721, 0.9326], ["O", 0.8869, 0.1768, 0.7174], ["O", 0.0051, 0.8924, 0.9056], ["O", 0.1436, 0.0564, 0.7662], ["Al", 0.789, 0.9493, 0.6715], ["O", 0.9571, 0.9753, 0.9604], ["Ho", 0.6211, 0.9838, 0.7911], ["O", 0.087, 0.4201, 0.6954], ["O", 0.4344, 0.7803, 0.9005], ["O", 0.3331, 0.6737, 0.711], ["Ho", 0.5937, 0.6079, 0.7595], ["Ho", 0.4899, 0.6074, 0.83], ["O", 0.3414, 0.1865, 0.9589], ["Al", 0.6259, 0.4531, 0.8841], ["Ho", 0.8154, 0.5032, 0.6715], ["Ho", 0.9498, 0.6269, 0.7481], ["O", 0.7244, 0.5248, 0.7443], ["O", 0.1308, 0.8201, 0.7667], ["Al", 0.8468, 0.855, 0.8871], ["Al", 0.805, 0.8202, 0.9483], ["O", 0.6102, 0.0879, 0.8302], ["O", 0.2716, 0.1276, 0.8919], ["Ho", 0.6808, 0.1906, 0.9347], ["Ho", 0.49, 0.8647, 0.7298], ["O", 0.0815, 0.2218, 0.9005], ["Al", 0.0775, 0.914, 0.7938], ["Ho", 0.1329, 0.9266, 0.8626], ["O", 0.0936, 0.8026, 0.8233], ["Ho", 0.0414, 0.2063, 0.6788], ["Ho", 0.1385, 0.0987, 0.9334], ["Ho", 0.2547, 0.4469, 0.7319], ["O", 0.547, 0.5466, 0.8694], ["O", 0.3271, 0.1417, 0.6504], ["O", 0.6334, 0.917, 0.6929], ["Ho", 0.3203, 0.3536, 0.884], ["O", 0.439, 0.221, 0.7759], ["O", 0.0014, 0.4587, 0.7468], ["O", 0.2101, 0.3275, 0.6494], ["O", 0.6193, 0.8433, 0.8262], ["Ho", 0.5, 0.6765, 0.6757], ["O", 0.9036, 0.9519, 0.7012], ["Al", 0.2543, 0.6459, 0.8839], ["O", 0.8035, 0.4182, 0.8388], ["O", 0.1665, 0.8474, 0.9572], ["O", 0.2091, 0.2517, 0.7084], ["O", 0.9833, 0.0064, 0.65], ["O", 0.5219, 0.0907, 0.7219], ["O", 0.9916, 0.6623, 0.7002], ["O", 0.1584, 0.2958, 0.9588], ["O", 0.0999, 0.2781, 0.7648], ["O", 0.402, 0.8952, 0.7717], ["O", 0.4642, 0.5133, 0.7104], ["O", 0.7238, 0.7644, 0.9136], ["Ho", 0.0162, 0.8568, 0.6786], ["O", 0.9858, 0.5044, 0.6496], ["Ho", 0.9949, 0.6838, 0.9303], ["Ho", 0.6581, 0.1359, 0.6814], ["O", 0.6804, 0.8149, 0.6478], ["O", 0.8352, 0.0015, 0.874], ["O", 0.3323, 0.6611, 0.6494], ["O", 0.3532, 0.6974, 0.9584], ["O", 0.0097, 0.5207, 0.9557], ["Ho", 0.4925, 0.6572, 0.9307], ["Al", 0.1315, 0.4185, 0.8406], ["Al", 0.3207, 0.991, 0.6649], ["O", 0.6549, 0.8114, 0.9627], ["O", 0.6585, 0.3075, 0.6519], ["O", 0.6124, 0.8161, 0.7576], ["O", 0.5135, 0.0694, 0.9022], ["O", 0.8049, 0.5047, 0.8935], ["O", 0.1724, 0.7377, 0.9], ["Ho", 0.505, 0.9139, 0.8606], ["O", 0.2743, 0.5094, 0.904], ["O", 0.5297, 0.2928, 0.8626], ["Ho", 0.3763, 0.3316, 0.6756], ["O", 0.351, 0.9882, 0.8555], ["Ho", 0.6048, 0.2661, 0.8187], ["Ho", 0.9547, 0.065, 0.7476], ["Ho", 0.6258, 0.2955, 0.7456], ["O", 0.7149, 0.2431, 0.7797], ["O", 0.8483, 0.0799, 0.7867], ["O", 0.8768, 0.7994, 0.8537], ["O", 0.6399, 0.3324, 0.96]]}, "definitions": "The barrier for holes is the channel's valence edge less the insulator's, and that for electrons is the insulator's conduction edge less the channel's. By our own rule, the glass's valence edge passes over one filled level for every 20 anions, which in oxides usually puts it 0.2 to 0.7 eV under the highest, and with nitrogen can put it further. Its conduction edge passes over up to as many empty levels that are spread over fewer than ten atoms.", "run_times": ["r²SCAN and HSE06 on the channel's crystal in our DFT code (4 atoms): 11 s on 16 vCPUs (Intel Xeon).", "melt, quench and vibrations of the glass with PET-MAD, 6 runs (100 atoms): 816 to 1,020 s each on 4 vCPUs (Intel Xeon).", "r²SCAN relaxation of the glass in our DFT code, 6 runs (100 atoms): 86 to 405 s each on 16 vCPUs (AMD EPYC).", "levels of the glass in our DFT code, once with HSE06 and twice with dielectric-dependent PBE0, 6 runs (100 atoms): 172 to 600 s each on 16 vCPUs (AMD EPYC, Intel Xeon).", "melt and quench of the insulator on the channel with PET-MAD, 10 runs (287 atoms): 659 to 1,986 s each on 16 vCPUs (AMD EPYC, Intel Xeon).", "r²SCAN relaxation of the stack in our DFT code, 10 runs (377 atoms): 459 to 1,254 s each on 16 vCPUs (AMD EPYC, Intel Xeon)."]}